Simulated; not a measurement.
{"formula": "Ta6O", "space_group": "C2/m", "property": "Bader charges", "method": {"name": "r²SCAN, with Bader's analysis of the density", "program": "our DFT code", "known_error": "In our tests on over 100 crystals, our DFT code's and VASP's mean charges of an element differed by 0.01 e in the median, and by about 0.3 e at most, in perchlorates, where our DFT code's match a calculation with all the electrons."}, "notes": ["Sites are numbered by element in the order of the structure's list, and are given only where an element's atoms differ by 0.05 e or more.", "A Bader charge is not an oxidation state: in a salt it's usually smaller, and in an alloy it also counts how the atoms share the space.", "Our own script averages the atoms' charges, and gives any maximum of the density on a bond between two like atoms of a non-metal or metalloid to those atoms.", "Electrons between the atoms, as in an electride, count as an atom's unless the density has a maximum there.", "The values leave out spin–orbit coupling."], "structure": {"cell": {"a": 4.874, "b": 9.649, "c": 4.868, "beta": 95.71}, "sites": [["Ta", "4i", 0.2868, 0, 0.7178], ["Ta", "8j", 0.24, 0.1671, 0.2447], ["O", "2a", 0, 0, 0]], "relaxed_in": "r²SCAN", "starting_structure": "a calculated one from the Materials Project"}, "values": {"mean_charges_e": {"Ta": 0.24, "O": -1.43}, "charges_of_unlike_sites_e": {"Ta1": 0.28, "Ta2": 0.22}, "mean_basin_volumes_Å3": {"Ta": 17.5, "O": 8.7}}, "ground_state": {"method": "r²SCAN", "program": "our DFT code", "energy_above_hull_meV_per_atom": 9, "magnetic_order": "none"}, "run_times": {"this_property": ["Our DFT code, r²SCAN single point with Bader charges (7 atoms, 750 k-points): 56 s on 4 vCPUs (AMD EPYC)."]}}